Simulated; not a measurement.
{"material": "amorphous SiO₂/largely crystalline HfO₂ with an oxide layer of 75% Eu and 25% La", "family": "dipole layers between amorphous silica and largely crystalline hafnia", "design": {"dopant": "Eu", "codopant": "La", "share": 25}, "added_cations_1e14_per_cm2": {"Eu": 5.44, "La": 1.81}, "method": "Learned potentials made this structure. NEP89 quenched the two films, and PET-MAD relaxed them, and then, with every mass set to 25 u, melted the middle of the stack at 5000 K, held it at 3200 K for 4.5 ps, cooled it to 1400 K in 9 ps and then to 100 K, and relaxed it. r²SCAN in VASP at 420 eV (PAW, Γ point, dipole correction) then relaxed it for up to 12 steps, towards 0.12 eV/Å. Atoms tagged 0 stayed where the potentials put them, and those tagged 2 moved as one body. A threshold shift is the vacuum step of a blank, which is the same stack with a layer of HfO₂, less this stack's. The learned potential is poor for open 4f shells, so it melted Y in place of Eu, and only the DFT relaxation tells the two apart. There Eu is trivalent, with its 4f electrons held in the core, so their levels are left out of the gap. Our DFT code has no PAW file of Eu, Gd or Yb with 4f in the core, so VASP calculated these cells. The undoped ones are our DFT code's.", "check_against_measurements": "This method missed its check: for six elements, differences between mean shifts were 0.32 V off, where 0.25 was allowed and predicting no change gives 0.44. That supports a large change's direction, and not its size. The other quantities are unchecked. No measured shift was compared for Eu.", "limits": "There is no silicon channel, gate metal or fixed charge, and the layer was put at the interface by hand. The potentials have no explicit long-range electrostatics. PET-MAD's energies favour large dipoles more than r²SCAN's do, so it probably exaggerates differences between layers. The slab's free faces can set its gap. The melt's height is fixed by an assumed volume for each oxide, which the added thickness mostly repeats.", "note": "This is one small glass. Its step scatters from glass to glass by 0.6 to 1.2 V, depending on the layer, so only the mean of many is a prediction. A state's shares are of its weight inside VASP's PAW spheres, and another division would give other shares.", "zero_of_the_shifts": "The blank only adds HfO₂ to HfO₂, which should shift nothing, yet its vacuum step lies 0.26 ± 0.05 V from that of the stack with no layer, for an unknown cause. So the zero of these shifts is unsure by about that much, and those from the blank were mostly more negative than the measured ones.", "threshold_shift_of_all_cells_V": {"mean": -0.453, "standard_error": 0.068, "cells": 128, "mean_from_the_stack_with_no_layer": -0.188}, "r2SCAN": {"vacuum_step_hafnia_less_silica_eV": -1.618, "slab_gap_eV": 3.948, "highest_filled_state_shares": {"Si": 0.0, "O": 0.91, "Hf": 0.0, "La": 0.0, "Eu": 0.08}, "lowest_empty_state_shares": {"Si": 0.0, "O": 0.14, "Hf": 0.63, "La": 0.17, "Eu": 0.05}, "threshold_shift_V": -0.474, "largest_force_left_eV_per_angstrom": 0.096, "dopants": {"Eu": {"effective_coordination_number": 5.13, "oxygen_bond_angstrom": 2.313, "share_of_its_oxygens_on_Si": 0.46, "share_of_its_oxygens_on_Hf": 0.65}, "La": {"effective_coordination_number": 5.88, "oxygen_bond_angstrom": 2.473, "share_of_its_oxygens_on_Si": 0.54, "share_of_its_oxygens_on_Hf": 0.69}}, "Si_O_Si_bridges": 40, "oxygens_on_one_Si": 16, "O_O_bonds": 0}, "structure_from_the_learned_potentials": {"cell_angstrom": [10.5, 10.5, 29.0], "elements": "Si O Si Si Si O O O O Si O O Si O O O O O Si O O Si O O Si Si O Si O Si O O O O Si O O Si O Si O O O Si Si O Si Si Si O Si O O O Si O O O O O O O O Si O O O O O Si O O O Hf Hf Hf Hf Hf Hf O Hf O Hf O O O O O Hf Hf O O O O Hf O O O Hf O O O O O Hf O O O O Hf Hf Hf Hf O O O O O O O O Hf O Hf O O O Hf O O O O Hf O O O O Hf O Hf O O Hf O O La O O Eu O O O Eu O O Eu Eu Eu O La O Eu O O", "tags": "11110110001110111110001100100110001001000111100100111100011001000011011112122121111121212221122221111212121121221211221111211221112211222222122211111111111111111111", "positions_angstrom": [[9.949, 8.707, 11.645], [9.272, 9.021, 15.56], [4.204, 5.969, 15.171], [2.304, 7.336, 9.365], [8.864, 7.868, 6.192], [7.455, 10.466, 14.624], [1.401, 6.148, 10.109], [5.533, 2.681, 6.53], [7.373, 4.471, 5.89], [2.384, 2.802, 8.745], [2.204, 2.939, 15.284], [9.261, 3.998, 10.126], [5.616, 3.449, 10.827], [10.433, 10.126, 8.421], [0.188, 10.16, 11.559], [9.091, 1.434, 9.618], [9.288, 8.172, 10.259], [3.24, 1.693, 9.541], [8.037, 7.655, 9.307], [9.747, 3.645, 5.241], [7.304, 3.575, 8.334], [9.928, 2.061, 5.621], [5.106, 4.793, 10.038], [4.051, 7.581, 14.737], [4.35, 5.27, 8.65], [6.373, 3.944, 7.04], [2.629, 8.432, 10.463], [0.784, 9.171, 7.408], [3.167, 4.187, 8.53], [1.166, 6.154, 11.739], [0.557, 7.634, 12.167], [6.188, 0.344, 5.511], [8.029, 0.079, 7.356], [1.421, 7.861, 8.094], [10.04, 2.586, 10.26], [2.064, 2.247, 7.282], [4.922, 0.519, 7.864], [0.354, 0.952, 12.572], [10.311, 8.581, 6.271], [8.949, 4.845, 6.022], [3.718, 6.763, 8.729], [6.969, 0.022, 11.747], [8.888, 8.78, 12.899], [8.46, 4.633, 8.872], [4.703, 1.017, 9.388], [1.906, 10.106, 6.725], [2.13, 1.106, 6.149], [3.388, 8.712, 15.767], [5.07, 1.144, 6.363], [5.334, 5.141, 7.381], [6.062, 9.4, 11.041], [4.814, 4.904, 14.125], [4.828, 10.233, 10.329], [7.898, 6.032, 9.488], [7.746, 10.481, 5.751], [3.649, 1.097, 5.565], [9.071, 6.394, 5.517], [5.744, 2.188, 9.785], [7.011, 3.671, 11.611], [9.815, 1.931, 7.25], [0.899, 1.515, 5.15], [2.641, 6.142, 12.444], [9.45, 4.824, 7.579], [9.256, 0.728, 8.189], [8.181, 7.773, 7.677], [7.981, 8.925, 5.311], [1.811, 1.464, 12.892], [10.014, 2.24, 11.871], [8.751, 1.072, 5.033], [8.88, 9.818, 14.145], [5.334, 8.434, 12.101], [1.007, 2.836, 9.639], [10.403, 7.286, 17.95], [7.029, 9.095, 23.537], [8.415, 2.093, 18.476], [8.779, 6.511, 22.438], [5.276, 1.259, 22.436], [5.422, 7.224, 17.976], [5.276, 6.508, 22.44], [4.96, 2.245, 14.896], [7.149, 5.213, 19.857], [6.802, 8.185, 16.633], [0.329, 4.65, 19.926], [1.861, 8.316, 16.21], [1.775, 10.39, 23.907], [4.176, 1.125, 17.588], [0.032, 5.102, 21.959], [5.262, 5.784, 16.391], [0.028, 9.097, 23.538], [1.776, 6.509, 22.443], [0.024, 10.351, 21.954], [1.9, 3.728, 20.497], [5.181, 1.102, 20.235], [3.525, 10.346, 21.952], [0.028, 3.845, 23.54], [7.028, 2.372, 22.148], [1.775, 2.696, 23.964], [3.41, 6.671, 18.311], [6.36, 3.926, 15.35], [6.812, 2.996, 17.073], [9.002, 5.924, 20.282], [8.779, 7.946, 23.965], [7.221, 6.126, 18.107], [5.276, 10.387, 23.909], [7.473, 9.844, 19.901], [0.028, 7.628, 22.148], [1.625, 4.724, 18.232], [4.634, 2.861, 12.002], [8.775, 10.388, 23.913], [5.436, 2.279, 18.601], [8.778, 1.26, 22.438], [3.528, 9.095, 23.536], [10.481, 8.021, 19.823], [1.777, 7.949, 23.966], [5.306, 6.107, 20.14], [8.623, 1.075, 20.199], [7.029, 10.345, 21.952], [3.526, 7.621, 22.151], [10.471, 5.304, 16.178], [8.758, 8.565, 20.591], [1.442, 6.483, 20.292], [7.586, 9.939, 16.656], [0.027, 2.379, 22.145], [3.311, 1.363, 15.791], [7.805, 5.322, 14.843], [7.028, 7.622, 22.149], [8.774, 5.137, 23.91], [1.515, 6.311, 16.99], [8.813, 9.465, 18.207], [1.237, 9.421, 19.227], [5.277, 2.695, 23.962], [3.524, 5.094, 21.956], [3.29, 5.13, 19.714], [4.357, 3.865, 18.759], [7.025, 5.096, 21.954], [3.526, 2.372, 22.149], [5.275, 5.137, 23.912], [3.526, 3.844, 23.54], [8.779, 2.696, 23.966], [1.774, 1.261, 22.434], [7.07, 3.298, 19.571], [5.278, 7.946, 23.963], [7.028, 3.843, 23.538], [1.777, 5.138, 23.919], [7.56, 2.87, 14.12], [3.694, 9.912, 19.311], [6.87, 0.613, 18.166], [2.676, 5.611, 15.512], [0.579, 3.071, 16.74], [1.636, 1.05, 16.962], [6.784, 8.496, 9.853], [9.418, 1.315, 16.932], [6.247, 1.508, 13.116], [3.354, 10.042, 14.836], [4.275, 8.838, 17.105], [0.324, 9.88, 17.176], [8.61, 6.634, 16.428], [8.636, 4.291, 12.872], [9.981, 0.5, 13.894], [2.796, 3.715, 13.178], [5.791, 8.754, 19.355], [3.308, 8.286, 12.441], [0.28, 4.963, 12.367], [9.798, 3.501, 18.642]]}, "structure_after_r2SCAN": {"cell_angstrom": [10.5, 10.5, 29.0], "elements": "Si O Si Si Si O O O O Si O O Si O O O O O Si O O Si O O Si Si O Si O Si O O O O Si O O Si O Si O O O Si Si O Si Si Si O Si O O O Si O O O O O O O O Si O O O O O Si O O O Hf Hf Hf Hf Hf Hf O Hf O Hf O O O O O Hf Hf O O O O Hf O O O Hf O O O O O Hf O O O O Hf Hf Hf Hf O O O O O O O O Hf O Hf O O O Hf O O O O Hf O O O O Hf O Hf O O Hf O O La O O Eu O O O Eu O O Eu Eu Eu O La O Eu O O", "tags": "11110110001110111110001100100110001001000111100100111100011001000011011112122121111121212221122221111212121121221211221111211221112211222222122211111111111111111111", "positions_angstrom": [[9.96, 8.66, 11.562], [9.19, 8.893, 15.408], [4.244, 5.854, 15.04], [2.309, 7.34, 9.348], [8.864, 7.868, 6.192], [7.421, 10.397, 14.496], [1.422, 6.139, 10.08], [5.533, 2.681, 6.53], [7.373, 4.471, 5.89], [2.384, 2.802, 8.745], [2.236, 2.869, 15.184], [9.259, 3.977, 10.146], [5.581, 3.464, 10.786], [10.433, 10.126, 8.421], [0.23, 10.096, 11.498], [9.1, 1.434, 9.621], [9.308, 8.145, 10.177], [3.216, 1.661, 9.529], [8.033, 7.621, 9.283], [9.747, 3.645, 5.241], [7.304, 3.575, 8.334], [9.928, 2.061, 5.621], [5.135, 4.833, 10.024], [4.117, 7.466, 14.659], [4.35, 5.27, 8.65], [6.373, 3.944, 7.04], [2.614, 8.466, 10.424], [0.784, 9.171, 7.408], [3.167, 4.187, 8.53], [1.224, 6.137, 11.71], [0.508, 7.559, 12.13], [6.188, 0.344, 5.511], [8.029, 0.079, 7.356], [1.421, 7.861, 8.094], [10.064, 2.571, 10.266], [2.064, 2.247, 7.282], [4.922, 0.519, 7.864], [0.406, 0.859, 12.541], [10.311, 8.581, 6.271], [8.949, 4.845, 6.022], [3.718, 6.763, 8.729], [7.12, -0.012, 11.593], [8.856, 8.722, 12.772], [8.471, 4.612, 8.875], [4.689, 1.012, 9.383], [1.906, 10.106, 6.725], [2.13, 1.106, 6.149], [3.375, 8.575, 15.641], [5.07, 1.144, 6.363], [5.334, 5.141, 7.381], [6.128, 9.381, 10.998], [4.863, 4.802, 13.99], [4.863, 10.261, 10.371], [7.904, 6.004, 9.488], [7.746, 10.481, 5.751], [3.649, 1.097, 5.565], [9.071, 6.394, 5.517], [5.719, 2.206, 9.74], [6.973, 3.589, 11.598], [9.815, 1.931, 7.25], [0.899, 1.515, 5.15], [2.697, 6.193, 12.399], [9.45, 4.824, 7.579], [9.256, 0.728, 8.189], [8.181, 7.773, 7.677], [7.981, 8.925, 5.311], [1.875, 1.294, 12.932], [10.11, 2.185, 11.864], [8.751, 1.072, 5.033], [8.835, 9.743, 14.02], [5.421, 8.475, 12.121], [1.016, 2.858, 9.638], [10.431, 7.153, 17.798], [6.968, 8.892, 23.342], [8.345, 1.958, 18.348], [8.718, 6.308, 22.244], [5.216, 1.056, 22.241], [5.368, 7.104, 17.848], [5.216, 6.305, 22.245], [4.967, 2.155, 14.782], [7.086, 5.059, 19.689], [6.678, 8.117, 16.495], [0.278, 4.505, 19.739], [1.842, 8.138, 16.006], [1.715, 10.187, 23.712], [4.159, 1.019, 17.364], [-0.029, 4.899, 21.764], [5.265, 5.637, 16.285], [-0.033, 8.894, 23.343], [1.716, 6.306, 22.248], [-0.036, 10.148, 21.759], [1.834, 3.558, 20.291], [5.101, 0.974, 20.058], [3.465, 10.144, 21.757], [-0.033, 3.642, 23.345], [6.968, 2.169, 21.953], [1.714, 2.493, 23.769], [3.368, 6.502, 18.131], [6.35, 3.811, 15.247], [6.792, 2.867, 16.951], [8.948, 5.765, 20.105], [8.718, 7.743, 23.77], [7.166, 6.04, 17.991], [5.216, 10.184, 23.714], [7.427, 9.659, 19.724], [-0.032, 7.425, 21.953], [1.553, 4.602, 18.057], [4.542, 2.881, 11.896], [8.715, 10.185, 23.718], [5.382, 2.137, 18.43], [8.718, 1.057, 22.243], [3.467, 8.892, 23.342], [10.439, 7.856, 19.687], [1.717, 7.746, 23.772], [5.24, 5.922, 19.976], [8.566, 0.892, 20.033], [6.969, 10.142, 21.758], [3.466, 7.418, 21.956], [10.466, 5.175, 15.95], [8.713, 8.4, 20.432], [1.397, 6.315, 20.128], [7.52, 9.844, 16.512], [-0.034, 2.176, 21.95], [3.284, 1.244, 15.574], [7.748, 5.255, 14.732], [6.968, 7.419, 21.954], [8.714, 4.934, 23.715], [1.489, 6.154, 16.779], [8.705, 9.226, 18.032], [1.193, 9.266, 19.115], [5.217, 2.492, 23.767], [3.463, 4.892, 21.762], [3.231, 4.967, 19.523], [4.27, 3.692, 18.568], [6.964, 4.893, 21.759], [3.466, 2.169, 21.954], [5.215, 4.934, 23.717], [3.465, 3.641, 23.345], [8.718, 2.493, 23.771], [1.714, 1.058, 22.239], [7.0, 3.149, 19.422], [5.217, 7.744, 23.768], [6.967, 3.64, 23.343], [1.717, 4.936, 23.724], [7.623, 2.794, 14.072], [3.624, 9.813, 19.146], [6.82, 0.474, 18.037], [2.711, 5.476, 15.345], [0.517, 2.91, 16.57], [1.635, 0.875, 16.734], [6.761, 8.435, 9.814], [9.331, 1.12, 16.827], [6.274, 1.494, 12.936], [3.355, 9.886, 14.675], [4.189, 8.722, 17.018], [0.288, 9.693, 17.015], [8.563, 6.608, 16.308], [8.661, 4.308, 12.835], [9.981, 0.395, 13.829], [2.756, 3.73, 13.113], [5.722, 8.605, 19.236], [3.34, 8.404, 12.433], [0.428, 4.872, 12.329], [9.729, 3.345, 18.503]]}, "run_times": ["melt and quench of 2 cells with the learned potential PET-MAD, 64 runs (164 atoms): 1,841 to 7,386 s each on 4 vCPUs (AMD EPYC, Intel Xeon).", "r²SCAN relaxation in VASP, 128 runs (164 atoms): 1,684 to 7,032 s each on 16 vCPUs (AMD EPYC, Intel Xeon).", "HSE06 single point in VASP, 4 runs (164 atoms): 1,469 to 5,395 s each on 16 vCPUs (AMD EPYC, Intel Xeon)."]}